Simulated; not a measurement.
{"formula": "La2PdAg", "space_group": "Amm2", "property": "Bader charges", "method": {"name": "r²SCAN, with Bader's analysis of the density", "program": "our DFT code", "known_error": "In our tests on over 100 crystals, our DFT code's and VASP's mean charges of an element differed by 0.01 e in the median, and by about 0.3 e at most, in perchlorates, where our DFT code's match a calculation with all the electrons."}, "notes": ["A Bader charge is not an oxidation state: in a salt it's usually smaller, and in an alloy it also counts how the atoms share the space.", "Our own script averages the atoms' charges, and gives any maximum of the density on a bond between two like atoms of a non-metal or metalloid to those atoms.", "Electrons between the atoms, as in an electride, count as an atom's unless the density has a maximum there."], "caution": "The crystal's structure or ground state is in some doubt; see the notes after the results.", "values": {"mean_charges_e": {"La": 1.35, "Pd": -1.47, "Ag": -1.23}, "mean_basin_volumes_Å3": {"La": 25.0, "Pd": 29.9, "Ag": 28.9}}, "structure": {"cell": {"a": 4.8, "b": 4.035, "c": 11.245}, "sites": [["La", "2a", 0, 0, 0], ["La", "2b", 0.5, 0, 0.272], ["Pd", "2a", 0, 0, 0.7181], ["Ag", "2b", 0.5, 0, 0.5563]], "relaxed_in": "r²SCAN", "starting_structure": "a calculated one from the Open Quantum Materials Database"}, "ground_state": {"method": "r²SCAN", "program": "our DFT code", "energy_above_hull_meV_per_atom": 27, "magnetic_order": "none"}, "notes_on_the_results": {"notes": ["The remaining notes are on the crystal's structure and ground state.", "Another structure of this formula, one built by analogy with a form of La₂CoAg, in space group P2_1/m, lies 20 meV per atom below the crystal."]}, "run_times": {"this_property": ["Our DFT code, r²SCAN single point with Bader charges (4 atoms, 1,920 k-points): 38 s on 4 vCPUs (AMD EPYC)."]}}